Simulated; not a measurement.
{"formula": "VCu4Au5", "space_group": "P4/mmm", "property": "relaxed structure and formation energy", "method": {"name": "r²SCAN", "program": "our DFT code", "known_error": "On magnetic metals in our tests, it missed measured formation enthalpies by 0.08 eV per atom and volumes by 2% on average. Its competing phases and elements may have used any of our builds. Put on one zero, their energies agreed within 0.13 meV per atom in nine of ten, but about one magnetic run in fifty ended in another state."}, "notes": ["The values with spin–orbit coupling rest on a further run, with no atom moved and the spins started along c. All the others leave it out. In our tests on six compounds, our DFT code and VASP differed by 0.01 eV per atom on average in the coupling's effect on the formation energy.", "The hull is built from a list of measured and predicted phases of these elements, in the same method. Most of those were relaxed by a learned potential and then loosely by DFT, which in a few left the potential's cell as it was.", "In our tests the cohesive energies of 22 transition metals missed by 0.4 eV per atom on average, and a compound carries its elements' errors in proportion.", "The states at the Fermi level are averaged over about 0.1 eV.", "A label such as Cu1 counts that element's sites, in the structure's order.", "The formation energy is relative to bcc V, fcc Cu and fcc Au.", "Our list of phases has no other structure of this formula, so none was compared.", "r²SCAN can give a metal moments that are too large, or that the real one lacks, and can choose the wrong order."], "values": {"formation_energy_eV_per_atom": -0.07, "energy_above_hull_meV_per_atom": 16, "cohesive_energy_eV_per_atom": 3.81, "band_gap_eV": 0.0, "states_at_fermi_level_per_eV_per_atom": 0.37, "unenhanced_sommerfeld_coefficient_mJ_per_K2_per_mol_of_atoms": 0.88, "density_g_per_cm3": 14.44, "volume_Å3_per_atom": 14.83, "magnetic_order": "antiferromagnetic", "kind_of_order_is_decided_in_this_method": true, "net_moment_μB_per_formula_unit": 0.0, "formation_energy_with_spin_orbit_eV_per_atom": -0.086, "band_gap_with_spin_orbit_eV": 0.0, "states_at_fermi_level_with_spin_orbit_per_eV_per_atom": 0.39, "dimensions_of_bonding": 3, "is_polar": false, "nearest_neighbours_Å": {"Cu–Au": 2.67, "V–Au": 2.8}, "neighbours": {"V": "8 Au at 2.80 Å and 4 V at 2.89 Å [cuboctahedron]", "Cu1": "8 Au (4 at 2.67 and 4 at 2.70 Å) and 4 Cu at 2.89 Å [cuboctahedron]", "Cu2": "8 Au (4 at 2.68 and 4 at 2.69 Å) and 4 Cu at 2.89 Å [cuboctahedron]", "Au1": "8 Cu at 2.68 Å and 4 Au at 2.89 Å [cuboctahedron]", "Au2": "4 Cu at 2.70 Å, 4 V at 2.80 Å and 4 Au at 2.89 Å [cuboctahedron]", "Au3": "8 Cu (4 at 2.67 and 4 at 2.69 Å) and 4 Au at 2.89 Å [cuboctahedron]"}, "shortest_distances_of_other_pairs_Å": {"V–Cu": 3.66}, "lowest_mixture_of_other_formulas": [{"formula": "CuAu", "space_group": "P4/mmm", "share_of_atoms": 0.5, "formation_energy_eV_per_atom": -0.055, "structure_is_from": "the Materials Project"}, {"formula": "VAu2", "space_group": "Immm", "share_of_atoms": 0.3, "formation_energy_eV_per_atom": -0.168, "structure_is_from": "the Materials Project"}, {"formula": "Cu3Au", "space_group": "Pm-3m", "share_of_atoms": 0.2, "formation_energy_eV_per_atom": -0.041, "structure_is_from": "the Materials Project"}], "energy_above_that_mixture_meV_per_atom": 16}, "structure": {"cell": {"a": 2.895, "c": 17.701}, "sites": [["V", "1a", 0, 0, 0], ["Cu", "2g", 0, 0, 0.207], ["Cu", "2g", 0, 0, 0.4021], ["Au", "1d", 0.5, 0.5, 0.5], ["Au", "2h", 0.5, 0.5, 0.1076], ["Au", "2h", 0.5, 0.5, 0.3039]], "relaxed_in": "r²SCAN", "before_relaxation": {"source": "a calculated one from the Alexandria database", "space_group": "P4/mmm", "cell": {"a": 2.964, "c": 17.303}, "sites": [["V", "1a", 0, 0, 0], ["Cu", "2g", 0, 0, 0.2047], ["Cu", "2g", 0, 0, 0.4014], ["Au", "1d", 0.5, 0.5, 0.5], ["Au", "2h", 0.5, 0.5, 0.1039], ["Au", "2h", 0.5, 0.5, 0.3032]]}}, "notes_on_the_results": {"notes": ["DFT reaches this structure both by itself and after a learned potential has taken the relaxation's first steps. No distortion of lower symmetry was looked for, except any that an order of spins or orbitals brings, so the crystal may be unstable against one."]}, "run_times": {"relaxation_and_ground_state": ["The learned potential PET-OMat, first guess at the structure, which DFT may not use (10 atoms): 10 s on 4 vCPUs (AMD EPYC).", "Our DFT code, r²SCAN single point, 14 runs: from 10 s (10 atoms, 256 k-points, light settings) to 37 s (10 atoms, 576 k-points, spin-polarised) on 4 vCPUs (AMD EPYC), summing to 4.7 min.", "Our DFT code, r²SCAN single point, 26 runs (spin-polarised): from 11 s (20 atoms, 121 k-points, light settings) to 60 s (40 atoms, 108 k-points, light settings) on 16 vCPUs (AMD EPYC), summing to 11 min.", "Our DFT code, r²SCAN relaxation, 9 runs (spin-polarised): from 15 s (10 atoms, 288 k-points, 5 steps) to 75 s (20 atoms, 243 k-points, 10 steps) on 16 vCPUs (AMD EPYC), summing to 6.8 min.", "Our DFT code, r²SCAN relaxation (10 atoms, 98 k-points, spin-polarised, 4 steps): 27 s on 4 vCPUs (AMD EPYC).", "Our DFT code, r²SCAN single point with band energies (20 atoms, 288 k-points, bands at 103 k-points, spin-polarised): 59 s on 16 vCPUs (AMD EPYC).", "Our DFT code, r²SCAN single point with density of states (20 atoms, 81 k-points, 648-point k-mesh for the density of states, spin-polarised): 24 s on 16 vCPUs (AMD EPYC).", "Our DFT code, r²SCAN+SOC single point with density of states (20 atoms, 81 k-points, 648-point k-mesh for the density of states): 1.9 min on 16 vCPUs (AMD EPYC).", "Together these used 5.9 vCPU-hours."]}}